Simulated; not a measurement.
{"formula": "CaIr2Ga5", "space_group": "Immm", "property": "electric field gradients and quadrupole couplings", "method": {"name": "r²SCAN", "program": "dft", "known_error": "These runs use's own PAW data, which differ from the ground state's."}, "notes": ["The gradients are for atoms at rest. Vzz is the tensor's principal value of largest size. A coupling is the size of eQVzz/h, for the isotope's tabulated quadrupole moment Q (Stone, IAEA, INDC(NDS)-0833, 2021). A site's number counts its element's sites in the structure's order.", "Spin–orbit coupling is left out, which can move the gradients at and beside Ir. In our tests it moved some heavy elements' by next to nothing, and Bi's in Bi₂Se₃ by over half."], "caution": "Some of these results are doubtful; see the notes after them.", "values": {"sites": {"Ca": {"Vzz_1e21_V_per_m2": 3.57, "asymmetry": 0.36, "isotope": "43Ca", "quadrupole_coupling_size_MHz": 3.52, "highest_NQR_line_MHz": 0.745}, "Ir": {"Vzz_1e21_V_per_m2": 17.5, "asymmetry": 0.82, "Vzz_axis": "along a", "isotope": "191Ir", "quadrupole_coupling_size_MHz": 345, "highest_NQR_line_MHz": 191}, "Ga1": {"Vzz_1e21_V_per_m2": -18.9, "asymmetry": 0.08, "isotope": "69Ga", "quadrupole_coupling_size_MHz": 78.0, "highest_NQR_line_MHz": 39.1}, "Ga2": {"Vzz_1e21_V_per_m2": -5.44, "asymmetry": 0.53, "isotope": "69Ga", "quadrupole_coupling_size_MHz": 22.5, "highest_NQR_line_MHz": 11.8}}}, "structure": {"cell": {"a": 3.851, "b": 7.311, "c": 10.182}, "sites": [["Ca", "2a", 0, 0, 0], ["Ir", "4j", 0.5, 0, 0.2641], ["Ga", "2d", 0.5, 0, 0.5], ["Ga", "8l", 0, 0.202, 0.3529]], "relaxed_in": "r²SCAN", "starting_structure": "a calculated one from the Alexandria database"}, "ground_state": {"method": "r²SCAN", "program": "dft", "energy_above_hull_meV_per_atom": 80, "magnetic_order": "none"}, "notes_on_the_results": {"notes": ["By Löwdin's projections in the DFT code, Ir's d orbitals hold 8.16 electrons, and dxy + dx²−y² − (dxz + dyz)/2 − dz² is −0.07, with z along the axis of Vzz. These counts move charge from anions to cations, so they compare only between sites with like neighbours, and to about 0.03 electron. A positive imbalance makes Vzz more positive, but uneven p orbitals, which aren't counted, often outweigh it.", "The gradient at Ir is less sure than the known error says.", "At Ca, Ga1 and Ga2, a coarser mesh of k-points may change the gradient by up to a quarter, or by 0.04 × 10²¹ V/m² where it is small.", "Where the asymmetry is near 1, Vzz's sign and axis say little."]}, "run_times": {"this_property": ["r²SCAN single point with electric field gradients (8 atoms, 3,024 k-points): 2.2 min on 4 vCPUs (Intel Xeon).", "r²SCAN single point with electric field gradients on a coarser k-mesh as a check (8 atoms, 1,600 k-points): 42 s on 4 vCPUs (Intel Xeon).", "r²SCAN single point (8 atoms, 640 k-points): 29 s on 4 vCPUs (AMD EPYC).", "Together these used 13 vCPU-minutes."]}}